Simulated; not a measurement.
{"formula": "Sr3Fe2ZrO9", "space_group": "P-3m1", "property": "plasma frequency and Fermi velocity", "method": {"name": "r²SCAN+U (U = 2.5 eV on Fe)", "program": "The DFT code and BoltzTraP2 26.3.1", "known_error": "In our tests on 28 metals, its plasma frequencies missed the measured ones by 13% in the median and were mostly too high, most of all in the magnets Fe and FeSn, at 1.7 and 2.6 times the measured."}, "notes": ["BoltzTraP2 interpolated the bands from 885 irreducible k-points. The sums over the Fermi surface are at 300 K, without spin–orbit coupling. The plasma frequency is Drude's, unscreened. All electrons are taken to have one mean free path λ, which isn't calculated. Correlations that make electrons heavier are left out.", "These figures depend on the U, and this method can leave a real Mott insulator metallic.", "These are the figures of the magnetic order that is given, and can change much with that order.", "The remaining notes are on the crystal's structure and ground state.", "r²SCAN+U can choose the wrong magnetic order, or give one to a crystal that really has none."], "caution": "Some of these results are doubtful; see the notes after them.", "values": {"plasma_frequency_eV": 1.43, "rms_fermi_velocity_1e5_m_per_s": 4.01, "resistivity_times_mean_free_path_1e-16_ohm_m2": 106, "lowest_plasma_frequency_eV": 1.32, "highest_plasma_frequency_eV": 1.48, "resistivity_times_mean_free_path_along_best_axis_1e-16_ohm_m2": 99.0, "resistivity_times_mean_free_path_along_worst_axis_1e-16_ohm_m2": 123, "spin_polarisation_of_current_percent": 100}, "structure": {"cell": {"a": 5.574, "c": 6.845}, "sites": [["Sr", "1a", 0, 0, 0], ["Sr", "2d", "1/3", "2/3", 0.3203], ["Fe", "2d", "1/3", "2/3", 0.8379], ["Zr", "1b", 0, 0, 0.5], ["O", "3e", 0.5, 0, 0], ["O", "6i", 0.1719, 0.8281, 0.6766]], "relaxed_in": "r²SCAN+U (U = 2.5 eV on Fe)", "starting_structure": "a calculated one from the Alexandria database"}, "ground_state": {"method": "r²SCAN+U", "program": "dft", "energy_above_hull_meV_per_atom": 29, "magnetic_order": "ferromagnetic"}, "notes_on_the_results": {"notes": ["The plasma frequency is 1.48 eV in the ab plane and 1.32 along c, with a root mean square of 1.43.", "The resistivity times λ is 99.0 × 10⁻¹⁶ Ω m² in the ab plane and 123 along c, with a harmonic mean of 106.", "The mean plasma frequency is 1.43 eV for the majority spin and 0.00 eV for the minority spin, which add in squares. In these sums the two spins have 0.06 and 0.00 states per eV and atom. With one relaxation time, the current's spin polarisation is 100%, in favour of the majority spin.", "In this method it has few carriers, whose number rests on a slight overlap of the bands, so these figures are only rough.", "The remaining notes are on the crystal's structure and ground state.", "The Fe ions lie on a symmetry axis and, by a rough count from the net moment, may have their d level partly filled, and no run started from a Jahn–Teller distortion that alternates from ion to ion. So r²SCAN+U could have missed a gap that needs such a distortion, or an order of the orbitals or charges.", "The crystal comes out as a metal with its U, which suits insulators: a U favours moments, and an order of charges or orbitals that would open a gap can be missed."]}, "run_times": {"this_property": ["r²SCAN+U single point with band energies, 8 runs (15 atoms, 486 k-points, spin-polarised): from 21 s (bands at 60 k-points) to 67 s (bands at 320 k-points) on 16 vCPUs (AMD EPYC), summing to 6.2 min.", "BoltzTraP2, band interpolation and Boltzmann transport, 4 runs (15 atoms): from 4 s (7 bands, 60 irreducible k-points) to 9 s (9 bands, 885 irreducible k-points) on 4 vCPUs (AMD EPYC), summing to 22 s.", "Together these used 1.7 vCPU-hours."]}}